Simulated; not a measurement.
{"formula": "CsK2Bi2Br9", "space_group": "P321", "property": "relaxed structure and formation energy", "method": {"name": "r²SCAN+rVV10", "program": "dft"}, "notes": ["The values with spin–orbit coupling rest on a further run, with no atom moved. All the others leave it out. In our tests on four compounds of Pb, formation energies lay 0.12 eV per atom below measured enthalpies on average without the coupling, and 0.03 below with it.", "The hull is built from a list of measured and predicted phases of these elements, in the same method. Most of those were relaxed by a learned potential and then loosely by DFT, which in a few left the potential's cell as it was.", "Without spin–orbit coupling, which lowers free atoms of Tl, Pb, Bi and Po, the cohesive energy is too high.", "A label such as Br1 counts that element's sites, in the structure's order.", "The formation energy is relative to bcc Cs, bcc K, rhombohedral Bi and solid Br₂.", "Our list of phases has no other structure of this formula, so none was compared.", "Without spin–orbit coupling, the gap in r²SCAN+rVV10 of a compound of Pb, Bi or Po can be far wider than the real one, as it is in PbTe and Bi₂Te₃.", "With spin–orbit coupling a gap in r²SCAN+rVV10 is usually too narrow, so it needn't be nearer the real one than the gap without."], "caution": "Some of these results are doubtful; see the notes after them.", "structure": {"cell": {"a": 7.822, "c": 9.803}, "sites": [["Cs", "1a", 0, 0, 0], ["K", "2d", "1/3", "2/3", 0.3685], ["Bi", "2d", "1/3", "2/3", 0.8087], ["Br", "3e", 0.4787, 0, 0], ["Br", "6g", 0.1458, 0.8166, 0.6561]], "relaxed_in": "r²SCAN+rVV10", "before_relaxation": {"source": "a calculated one, made by putting other elements into a structure from the Materials Project or the Crystallography Open Database and relaxing it with the learned potential PET-OMat", "space_group": "P321", "cell": {"a": 8.237, "c": 10.154}, "sites": [["Cs", "1a", 0, 0, 0], ["K", "2d", "1/3", "2/3", 0.3939], ["Bi", "2d", "1/3", "2/3", 0.827], ["Br", "3e", 0.4353, 0, 0], ["Br", "6g", 0.1037, 0.7461, 0.6713]]}}, "values": {"formation_energy_eV_per_atom": -1.333, "energy_above_hull_meV_per_atom": 48, "cohesive_energy_eV_per_atom": 2.84, "band_gap_eV": 2.78, "gap_is_direct": true, "least_direct_gap_eV": 2.78, "density_g_per_cm3": 4.31, "volume_Å3_per_atom": 37.1, "magnetic_order": "none", "formation_energy_with_spin_orbit_eV_per_atom": -1.28, "band_gap_with_spin_orbit_eV": 1.81, "least_direct_gap_with_spin_orbit_eV": 2.01, "dimensions_of_bonding": 3, "is_polar": false, "nearest_neighbours_Å": {"Bi–Br": 2.74, "K–Br": 3.63, "Cs–Br": 3.74}, "neighbours": {"Cs": "12 Br (3 at 3.74, 6 at 4.04 and 3 at 4.08 Å) [CsBr₁₂ cuboctahedron]", "K": "12 Br at 3.63 to 4.26 Å [KBr₁₂ cuboctahedron]", "Bi": "6 Br (3 at 2.74 and 3 at 2.94 Å) [BiBr₆ octahedron, angles 84 to 93°]", "Br1": "2 Bi at 2.94 Å (174° apart), 2 Cs at 3.74 and 4.08 Å and 2 K at 4.26 Å", "Br2": "1 Bi at 2.74 Å, 3 K (1 at 3.63, 1 at 3.77 and 1 at 4.07 Å) and 1 Cs at 4.04 Å"}, "lowest_mixture_of_other_formulas": [{"formula": "K2BiBr5", "space_group": "Pnma", "share_of_atoms": 0.571, "formation_energy_eV_per_atom": -1.449, "structure_is_by_analogy": true}, {"formula": "Cs3Bi2Br9", "space_group": "P6_3/mmc", "share_of_atoms": 0.25, "formation_energy_eV_per_atom": -1.427, "structure_is_by_analogy": true}, {"formula": "CsBi2Br7", "space_group": "P-1", "share_of_atoms": 0.179, "formation_energy_eV_per_atom": -1.1, "structure_is_from": "the Materials Project"}], "energy_above_that_mixture_meV_per_atom": 48}, "notes_on_the_results": {"notes": ["DFT reaches this structure both by itself and after a learned potential has taken the relaxation's first steps. No distortion of lower symmetry was looked for, except any that an order of spins or orbitals brings, so the crystal may be unstable against one.", "The crystal's relaxation moved far from the starting structure.", "Through its 6 Br, Bi shares corners with 3 Bi (Bi–Br–Bi 174°). That count leaves out Cs and K.", "The Cs₃Bi₂Br₉ in the mixture lies 4 meV per atom below a measured form, which is in space group P-3m1 (COD 2106376).", "No moments survive from a start with parallel spins.", "The band gap is direct, at Γ."], "on_the_method": {"known_error": "On compounds with a large volume per atom in our tests, it missed measured formation enthalpies by 0.06 eV per atom and volumes by 1.7% on average. Its competing phases and elements may have used any of our builds. Put on one zero, their energies agreed within 0.13 meV per atom in nine of ten, but about one magnetic run in fifty ended in another state."}}, "run_times": {"relaxation_and_ground_state": ["The learned potential PET-MAD, first guess at the structure, which DFT may not use (14 atoms): 16 s on 4 vCPUs (AMD EPYC).", "r²SCAN+rVV10 single point, 3 runs (14 atoms, 18 k-points): from 12 s to 34 s (spin-polarised) on 4 vCPUs (Intel Xeon), summing to 78 s.", "r²SCAN+rVV10 relaxation, 2 runs (14 atoms, 18 k-points): 12 s (5 steps) and 40 s (11 steps) on 4 vCPUs (AMD EPYC).", "r²SCAN+rVV10 relaxation, 2 runs (14 atoms): 8 s (100 k-points, 2 steps) and 14 s (18 k-points, 7 steps) on 16 vCPUs.", "r²SCAN+rVV10 single point with band energies (14 atoms, 18 k-points, bands at 44 k-points): 12 s on 16 vCPUs (Intel Xeon).", "r²SCAN+rVV10 single point with band energies, 2 runs (14 atoms, 18 k-points): 19 s (bands at 16 k-points) and 20 s (bands at 12 k-points) on 4 vCPUs.", "r²SCAN+rVV10+SOC single point with band energies, 2 runs (14 atoms, 18 k-points): 18 s (bands at 10 k-points) and 19 s (with a search for the band edges over many further k-points) on 16 vCPUs (Intel Xeon).", "Together these used 31 vCPU-minutes."]}}